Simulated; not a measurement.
{"formula": "Sc6Rh5In", "space_group": "Immm", "property": "plasma frequency and Fermi velocity", "method": {"name": "r²SCAN", "program": "The DFT code and BoltzTraP2 26.3.1", "known_error": "In our tests on 28 metals, its plasma frequencies missed the measured ones by 13% in the median and were mostly too high, most of all in the magnets Fe and FeSn, at 1.7 and 2.6 times the measured."}, "notes": ["BoltzTraP2 interpolated the bands from 3112 irreducible k-points. The sums over the Fermi surface are at 300 K, without spin–orbit coupling. The plasma frequency is Drude's, unscreened. All electrons are taken to have one mean free path λ, which isn't calculated. Correlations that make electrons heavier are left out."], "structure": {"cell": {"a": 4.613, "b": 6.552, "c": 13.867}, "sites": [["Sc", "4g", 0, 0.2332, 0], ["Sc", "8l", 0, 0.2574, 0.3274], ["Rh", "2b", 0, 0.5, 0.5], ["Rh", "4i", 0, 0, 0.1672], ["Rh", "4j", 0.5, 0, 0.3358], ["In", "2c", 0.5, 0.5, 0]], "relaxed_in": "r²SCAN", "starting_structure": "a calculated one from the Alexandria database"}, "values": {"plasma_frequency_eV": 3.78, "rms_fermi_velocity_1e5_m_per_s": 4.29, "resistivity_times_mean_free_path_1e-16_ohm_m2": 15.7, "lowest_plasma_frequency_eV": 3.31, "highest_plasma_frequency_eV": 4.03, "resistivity_times_mean_free_path_along_best_axis_1e-16_ohm_m2": 13.9, "resistivity_times_mean_free_path_along_worst_axis_1e-16_ohm_m2": 20.1}, "ground_state": {"method": "r²SCAN", "program": "dft", "energy_above_hull_meV_per_atom": 71, "magnetic_order": "none"}, "notes_on_the_results": {"notes": ["The plasma frequency is 4.03 eV along c, 3.95 along a and 3.31 along b, with a root mean square of 3.78. On their own k-mesh, these sums have 0.52 states per eV and atom at the Fermi level.", "The resistivity times λ is 13.9 × 10⁻¹⁶ Ω m² along c, 14.3 along a and 20.1 along b, with a harmonic mean of 15.7."]}, "run_times": {"this_property": ["r²SCAN single point with band energies, 12 runs (12 atoms, 192 k-points): from 10 s (bands at 66 k-points) to 39 s (bands at 1,037 k-points) on 16 vCPUs, summing to 4.9 min.", "BoltzTraP2, band interpolation and Boltzmann transport, 5 runs (12 atoms): from 4 s (8 bands, 66 irreducible k-points) to 72 s (9 bands, 3,112 irreducible k-points) on 4 vCPUs (AMD EPYC), summing to 1.7 min.", "Together these used 85 vCPU-minutes."]}}